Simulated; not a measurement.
{"formula": "Ca3InAs2N", "space_group": "Immm", "property": "Bader charges", "method": {"name": "r²SCAN, with Bader's analysis of the density", "program": "our DFT code", "known_error": "In our tests on over 100 crystals, our DFT code's and VASP's mean charges of an element differed by 0.01 e in the median, and by about 0.3 e at most, in perchlorates, where our DFT code's match a calculation with all the electrons."}, "notes": ["Sites are numbered by element in the order of the structure's list, and are given only where an element's atoms differ by 0.05 e or more.", "A Bader charge is not an oxidation state: in a salt it's usually smaller, and in an alloy it also counts how the atoms share the space.", "Our own script averages the atoms' charges, and gives any maximum of the density on a bond between two like atoms of a non-metal or metalloid to those atoms.", "Electrons between the atoms, as in an electride, count as an atom's unless the density has a maximum there."], "caution": "The crystal's structure or ground state is in some doubt; see the notes after the results.", "values": {"mean_charges_e": {"Ca": 1.43, "In": 1.02, "As": -1.78, "N": -1.75}, "charges_of_unlike_sites_e": {"Ca1": 1.39, "Ca2": 1.45}, "mean_basin_volumes_Å3": {"Ca": 13.9, "In": 17.8, "As": 40.0, "N": 14.8}}, "structure": {"cell": {"a": 4.421, "b": 4.594, "c": 15.184}, "sites": [["Ca", "2a", 0, 0, 0], ["Ca", "4j", 0.5, 0, 0.335], ["In", "2c", 0.5, 0.5, 0], ["As", "4j", 0.5, 0, 0.1374], ["N", "2d", 0.5, 0, 0.5]], "relaxed_in": "r²SCAN", "starting_structure": "a calculated one from the Alexandria database"}, "ground_state": {"method": "r²SCAN", "program": "our DFT code", "energy_above_hull_meV_per_atom": 43, "magnetic_order": "none"}, "notes_on_the_results": {"notes": ["The remaining notes are on the crystal's structure and ground state.", "The ground state's bands, in r²SCAN, touch or overlap only slightly, and that functional can close a real gap."]}, "run_times": {"this_property": ["Our DFT code, r²SCAN single point with Bader charges (7 atoms, 576 k-points): 21 s on 4 vCPUs (AMD EPYC)."]}}